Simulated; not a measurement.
{"material": "amorphous SiO₂/largely crystalline HfO₂ with an oxide layer of Zr, at 10.9×10¹⁴ cations/cm²", "family": "thinner and thicker dipole layers between amorphous silica and largely crystalline hafnia", "design": {"dopant": "Zr", "codopant": null, "share": 50, "cations": 12}, "added_cations_1e14_per_cm2": {"Zr": 10.88}, "method": "Learned potentials made this structure. NEP89 quenched the two films, and PET-MAD relaxed them, and then, with every mass set to 25 u, melted the middle of the stack at 5000 K, held it at 3200 K for 4.5 ps, cooled it to 1400 K in 9 ps and then to 100 K, and relaxed it. r²SCAN at 500 eV (PAW, Γ point, dipole correction) then relaxed it for up to 12 steps, towards 0.12 eV/Å. Atoms tagged 0 stayed where the potentials put them, and those tagged 2 moved as one body. The undoped stacks' and crystalline oxides' values were calculated beforehand in the DFT code, with the same PAW files. A threshold shift is the vacuum step of a blank, which is the same stack with a layer of HfO₂, less this stack's. The blank's layer has as many cations as this one. What HSE06 adds to the blank is taken from a blank with eight. No cell was tested for whether bonds still join the silica to the hafnia.", "check_against_measurements": "At this dose the method failed its check. With La, Al and Y, mean shifts from the blank were 0.37 V off, where predicting no shift gives 0.29, though the three came out in the measured order. From the stack with no layer, which wasn't the check's zero, they were 0.20 V off. The measured values were interpolated or scaled from other doses, and the other elements and quantities are unchecked at this one. No measured shift was compared for Zr.", "limits": "There is no silicon channel, gate metal or fixed charge, and the layer was put at the interface by hand. The potentials have no explicit long-range electrostatics. PET-MAD's energies favour large dipoles more than r²SCAN's do, so it probably exaggerates differences between layers. The slab's free faces can set its gap. The melt's height is fixed by an assumed volume for each oxide, which the added thickness mostly repeats.", "note": "This is one small glass. Its step scatters from glass to glass by 0.6 to 1.2 V, depending on the layer, so only the mean of many is a prediction. A state's shares are as the DFT code divides it among the atoms, and another division would give other shares.", "zero_of_the_shifts": "The blank only adds HfO₂ to HfO₂, which should shift nothing, yet its vacuum step lies 0.41 ± 0.05 V from that of the stack with no layer, for an unknown cause. So the zero of these shifts is unsure by about that much, and those from the blank were mostly more negative than the measured ones. This layer's mean shift is negative from the blank and positive from the stack with no layer, so the calculation doesn't show which way it moves a threshold.", "threshold_shift_of_all_cells_V": {"mean": -0.118, "standard_error": 0.066, "cells": 128, "mean_from_the_stack_with_no_layer": 0.292}, "r2SCAN": {"vacuum_step_hafnia_less_silica_eV": -2.075, "slab_gap_eV": 4.017, "highest_filled_state_shares": {"Si": 0.02, "O": 0.96, "Hf": 0.0, "Zr": 0.01}, "lowest_empty_state_shares": {"Si": 0.0, "O": 0.33, "Hf": 0.15, "Zr": 0.52}, "threshold_shift_V": -0.152, "largest_force_left_eV_per_angstrom": 0.712, "dopants": {"Zr": {"effective_coordination_number": 5.58, "oxygen_bond_angstrom": 2.092, "share_of_its_oxygens_on_Si": 0.34, "share_of_its_oxygens_on_Hf": 0.6}}, "Si_O_Si_bridges": 39, "oxygens_on_one_Si": 18, "O_O_bonds": 0}, "structure_from_the_learned_potentials": {"cell_angstrom": [10.5, 10.5, 31.0], "elements": "Si O O O O O O Si O Si O O Si O Si Si O O O O O O O Si O Si Si Si O Si O O Si O Si O O O Si Si O O O O O O Si Si O O O O O O Si Si O O O O O Si Si O O O O Si O Si O Si O Hf Hf O Hf Hf Hf O O Hf Hf O O Hf Hf O Hf O O O O O O O Hf O Hf Hf O O O Hf O O O O O O Hf O O Hf O O O Hf O O O Hf O O O Hf O Hf O O O O O O O Hf Hf O Hf Hf O O O O O Zr Zr Zr O O Zr O Zr O O O Zr O O Zr O O O O O O O Zr O O O O Zr O Zr Zr O Zr O O", "tags": "000101010101000101100110101010011100000101101001111000110010110010111110122221212221221211212122211112212211221111111222222112211121212112212111111111111111111111111111111111111111", "positions_angstrom": [[4.192, 7.309, 6.578], [10.113, 2.678, 7.254], [5.676, 0.878, 5.456], [4.744, 3.716, 11.788], [7.445, 2.252, 6.962], [3.861, 5.864, 12.945], [2.158, 2.069, 6.733], [3.745, 6.271, 14.532], [2.629, 6.923, 6.351], [9.343, 4.791, 14.346], [1.363, 6.406, 8.679], [2.611, 5.018, 10.751], [7.486, 5.762, 8.912], [6.693, 7.176, 8.799], [5.198, 10.013, 6.275], [9.2, 0.289, 9.842], [8.448, 8.192, 6.712], [7.86, 5.409, 10.457], [8.97, 3.211, 14.657], [10.499, 6.681, 6.311], [5.989, 3.708, 5.588], [1.708, 2.073, 11.321], [1.599, 7.338, 11.202], [3.377, 1.341, 7.528], [7.798, 4.487, 18.207], [1.363, 6.176, 7.051], [7.526, 0.663, 12.282], [5.959, 2.256, 6.338], [2.747, 7.504, 14.694], [1.162, 3.162, 7.414], [6.44, 9.789, 7.296], [6.521, 7.494, 12.379], [1.418, 6.012, 10.28], [8.356, 5.502, 15.42], [8.837, 1.728, 7.559], [5.156, 6.067, 6.219], [8.263, 9.516, 9.115], [6.666, 4.734, 7.958], [5.213, 7.354, 9.416], [9.139, 5.953, 11.325], [4.788, 8.552, 5.672], [0.748, 1.755, 13.795], [4.911, 5.983, 10.306], [4.737, 2.256, 7.438], [6.89, 2.16, 12.28], [1.644, 3.34, 8.97], [6.424, 5.077, 6.364], [5.825, 3.228, 12.931], [7.684, 8.221, 14.834], [1.099, 10.182, 12.185], [8.963, 5.453, 12.902], [8.926, 6.031, 8.229], [8.643, 1.626, 9.166], [3.774, 10.405, 6.944], [1.681, 1.113, 12.641], [7.691, 9.777, 15.141], [4.245, 7.67, 8.176], [7.83, 5.786, 5.864], [4.977, 8.521, 10.51], [1.404, 4.589, 6.728], [4.834, 9.265, 13.255], [5.702, 8.812, 11.94], [8.938, 6.659, 6.718], [8.978, 0.225, 6.946], [0.419, 4.74, 14.723], [2.813, 1.052, 9.026], [9.306, 7.557, 11.48], [1.558, 1.78, 9.757], [0.327, 0.623, 9.582], [4.058, 5.17, 11.461], [8.913, 0.411, 11.434], [8.029, 9.513, 7.504], [9.746, 9.854, 19.814], [9.517, 1.604, 25.117], [4.27, 9.438, 24.016], [0.771, 7.999, 25.541], [6.018, 1.602, 25.118], [0.586, 2.845, 15.375], [9.517, 6.854, 25.116], [4.231, 9.763, 21.914], [2.519, 8.321, 23.724], [7.767, 9.44, 24.019], [2.519, 6.85, 25.113], [2.242, 6.982, 19.679], [0.765, 5.558, 25.483], [0.768, 4.187, 24.015], [9.495, 5.899, 21.464], [7.763, 5.56, 25.49], [2.544, 0.492, 21.395], [0.755, 9.712, 21.888], [7.77, 2.753, 25.543], [9.52, 7.285, 19.879], [6.019, 3.073, 23.728], [2.595, 4.43, 20.022], [7.77, 8.002, 25.544], [4.268, 7.999, 25.542], [7.767, 4.19, 24.018], [4.286, 6.764, 18.126], [7.808, 8.453, 20.067], [5.9, 0.471, 21.398], [7.806, 9.708, 21.744], [2.519, 3.07, 23.722], [4.266, 2.75, 25.542], [4.157, 8.227, 19.551], [7.764, 0.311, 25.492], [9.506, 0.351, 23.532], [0.837, 1.731, 21.424], [7.736, 7.011, 21.698], [0.771, 2.749, 25.541], [2.514, 0.346, 23.531], [2.543, 5.829, 21.474], [0.777, 7.008, 21.763], [4.324, 6.986, 21.252], [4.215, 3.126, 20.14], [6.079, 4.125, 16.376], [4.195, 9.738, 18.078], [7.521, 1.74, 17.644], [0.769, 9.437, 24.015], [9.517, 8.325, 23.728], [6.014, 0.35, 23.532], [0.765, 0.308, 25.485], [4.268, 4.188, 24.015], [2.515, 5.596, 23.53], [1.01, 4.203, 18.126], [9.556, 4.425, 20.092], [6.019, 6.851, 25.117], [6.012, 5.599, 23.53], [6.065, 5.863, 21.419], [4.29, 4.463, 21.874], [2.478, 9.538, 19.923], [4.269, 0.308, 25.487], [7.756, 9.66, 18.332], [6.02, 8.324, 23.728], [5.708, 1.65, 19.61], [9.506, 5.6, 23.531], [0.767, 3.322, 19.991], [9.546, 0.663, 21.372], [9.518, 3.075, 23.728], [2.519, 1.601, 25.115], [1.481, 8.544, 15.774], [4.268, 5.557, 25.486], [9.882, 2.292, 16.876], [5.916, 4.364, 19.918], [0.827, 4.469, 21.833], [6.25, 10.232, 15.852], [5.824, 5.351, 18.065], [6.915, 6.513, 14.079], [0.404, 8.39, 12.369], [4.18, 1.759, 21.622], [4.14, 4.093, 18.032], [2.726, 0.636, 17.592], [4.607, 1.457, 16.885], [4.258, 3.269, 16.001], [6.458, 6.913, 19.498], [1.382, 7.135, 17.133], [7.72, 1.707, 21.38], [2.359, 5.607, 17.927], [10.493, 5.32, 10.701], [3.158, 0.966, 13.247], [7.883, 3.26, 20.01], [0.216, 8.334, 14.319], [9.571, 1.949, 19.59], [7.764, 0.215, 13.805], [5.097, 2.415, 14.247], [6.503, 10.167, 11.561], [5.228, 6.64, 15.094], [2.615, 1.799, 19.441], [6.034, 0.245, 17.968], [3.244, 5.049, 15.578], [2.92, 10.057, 15.708], [6.472, 4.554, 13.528], [7.714, 4.445, 21.793], [8.013, 3.389, 16.536], [2.337, 2.34, 16.285], [9.406, 0.448, 17.813], [4.425, 0.189, 14.524], [0.897, 10.225, 17.415], [0.746, 8.386, 20.278], [5.865, 9.476, 19.961], [8.955, 10.23, 16.041]]}, "structure_after_r2SCAN": {"cell_angstrom": [10.5, 10.5, 31.0], "elements": "Si O O O O O O Si O Si O O Si O Si Si O O O O O O O Si O Si Si Si O Si O O Si O Si O O O Si Si O O O O O O Si Si O O O O O O Si Si O O O O O Si Si O O O O Si O Si O Si O Hf Hf O Hf Hf Hf O O Hf Hf O O Hf Hf O Hf O O O O O O O Hf O Hf Hf O O O Hf O O O O O O Hf O O Hf O O O Hf O O O Hf O O O Hf O Hf O O O O O O O Hf Hf O Hf Hf O O O O O Zr Zr Zr O O Zr O Zr O O O Zr O O Zr O O O O O O O Zr O O O O Zr O Zr Zr O Zr O O", "tags": "000101010101000101100110101010011100000101101001111000110010110010111110122221212221221211212122211112212211221111111222222112211121212112212111111111111111111111111111111111111111", "positions_angstrom": [[4.192, 7.309, 6.578], [10.113, 2.678, 7.254], [5.676, 0.878, 5.456], [4.746, 3.707, 11.678], [7.445, 2.252, 6.962], [4.019, 5.907, 12.911], [2.158, 2.069, 6.733], [3.84, 6.259, 14.491], [2.629, 6.923, 6.351], [9.509, 5.086, 14.23], [1.363, 6.406, 8.679], [2.586, 5.107, 10.822], [7.486, 5.762, 8.912], [6.693, 7.176, 8.799], [5.198, 10.013, 6.275], [9.231, 0.269, 9.772], [8.448, 8.192, 6.712], [7.878, 5.401, 10.443], [9.281, 3.463, 14.364], [10.499, 6.681, 6.311], [5.989, 3.708, 5.588], [1.784, 2.118, 11.27], [1.588, 7.526, 11.062], [3.377, 1.341, 7.528], [7.853, 4.376, 17.682], [1.363, 6.176, 7.051], [7.6, 0.669, 12.167], [5.959, 2.256, 6.338], [2.863, 7.456, 14.84], [1.162, 3.162, 7.414], [6.44, 9.789, 7.296], [6.522, 7.388, 12.124], [1.425, 6.104, 10.277], [8.34, 5.581, 15.248], [8.837, 1.728, 7.559], [5.156, 6.067, 6.219], [8.263, 9.516, 9.115], [6.666, 4.734, 7.958], [5.213, 7.354, 9.416], [9.149, 6.085, 11.209], [4.788, 8.552, 5.672], [1.178, 2.251, 13.767], [4.909, 5.977, 10.261], [4.737, 2.256, 7.438], [7.012, 2.166, 11.965], [1.644, 3.34, 8.97], [6.424, 5.077, 6.364], [5.941, 3.183, 12.683], [7.793, 8.222, 14.332], [1.103, 10.392, 12.434], [9.004, 5.728, 12.821], [8.926, 6.031, 8.229], [8.643, 1.626, 9.166], [3.774, 10.405, 6.944], [1.839, 1.3, 12.662], [7.869, 9.72, 14.84], [4.245, 7.67, 8.176], [7.83, 5.786, 5.864], [4.959, 8.565, 10.448], [1.404, 4.589, 6.728], [4.805, 9.036, 13.196], [5.703, 8.749, 11.867], [8.938, 6.659, 6.718], [8.978, 0.225, 6.946], [0.527, 5.165, 14.722], [2.813, 1.052, 9.026], [9.285, 7.686, 11.21], [1.57, 1.794, 9.734], [0.352, 0.605, 9.571], [4.08, 5.179, 11.415], [8.987, 0.266, 11.374], [8.029, 9.513, 7.504], [9.794, 10.026, 19.341], [9.635, 1.791, 24.591], [4.388, 9.625, 23.49], [0.889, 8.186, 25.014], [6.136, 1.79, 24.591], [0.804, 3.235, 15.418], [9.635, 7.041, 24.59], [4.323, 9.95, 21.408], [2.637, 8.508, 23.197], [7.885, 9.628, 23.493], [2.637, 7.038, 24.587], [2.485, 7.248, 19.215], [0.883, 5.745, 24.956], [0.886, 4.374, 23.488], [9.64, 6.082, 20.922], [7.881, 5.747, 24.963], [2.664, 0.693, 20.879], [0.892, 9.873, 21.336], [7.888, 2.94, 25.017], [9.633, 7.475, 19.377], [6.137, 3.26, 23.202], [2.663, 4.678, 19.431], [7.888, 8.189, 25.018], [4.386, 8.186, 25.016], [7.885, 4.377, 23.491], [4.341, 6.681, 17.649], [7.927, 8.619, 19.63], [5.991, 0.677, 20.904], [7.945, 9.868, 21.281], [2.637, 3.258, 23.196], [4.384, 2.937, 25.016], [4.398, 8.217, 19.027], [7.882, 0.498, 24.966], [9.624, 0.538, 23.006], [0.925, 1.928, 20.957], [7.841, 7.151, 21.161], [0.889, 2.936, 25.015], [2.632, 0.534, 23.005], [2.663, 6.033, 20.949], [0.912, 7.191, 21.173], [4.456, 7.154, 20.847], [4.333, 3.313, 19.622], [6.127, 4.027, 15.897], [4.368, 9.625, 17.566], [7.626, 1.616, 17.016], [0.887, 9.624, 23.489], [9.635, 8.512, 23.202], [6.132, 0.537, 23.006], [0.883, 0.495, 24.958], [4.386, 4.375, 23.489], [2.633, 5.783, 23.004], [1.129, 4.248, 17.494], [9.698, 4.623, 19.539], [6.137, 7.038, 24.59], [6.13, 5.786, 23.004], [6.16, 6.023, 20.899], [4.378, 4.63, 21.337], [2.579, 9.865, 19.306], [4.387, 0.495, 24.961], [7.863, 9.65, 17.841], [6.138, 8.511, 23.202], [5.837, 1.832, 19.096], [9.624, 5.787, 23.005], [0.882, 3.446, 19.501], [9.65, 0.839, 20.882], [9.636, 3.262, 23.202], [2.637, 1.788, 24.588], [1.376, 8.606, 15.509], [4.386, 5.744, 24.96], [9.964, 2.286, 16.474], [6.053, 4.567, 19.416], [0.952, 4.634, 21.308], [6.417, 10.083, 15.544], [5.93, 5.376, 17.418], [6.938, 6.45, 13.821], [0.34, 8.632, 12.102], [4.323, 1.947, 21.129], [4.345, 4.031, 17.598], [2.797, 0.537, 17.322], [4.686, 1.293, 16.419], [4.306, 3.126, 15.675], [6.427, 7.162, 18.995], [1.187, 7.323, 17.013], [7.814, 1.863, 20.896], [2.393, 5.812, 17.434], [10.517, 5.403, 10.705], [3.352, 0.986, 13.112], [7.999, 3.441, 19.555], [0.295, 8.198, 13.955], [9.664, 2.124, 19.135], [7.936, 0.416, 13.716], [5.322, 2.339, 13.995], [6.516, 10.125, 11.642], [5.355, 6.463, 15.132], [2.704, 2.001, 19.052], [6.156, 0.244, 17.568], [3.224, 4.947, 15.355], [2.859, 10.06, 15.415], [6.642, 4.5, 13.251], [7.856, 4.613, 21.294], [8.048, 3.317, 15.979], [2.45, 2.291, 16.199], [9.485, 0.47, 17.368], [4.512, 0.076, 14.372], [0.953, 10.17, 17.139], [0.891, 8.588, 19.661], [6.0, 9.673, 19.507], [9.255, 9.961, 15.669]]}, "run_times": ["melt and quench of 2 cells with the learned potential PET-MAD, 64 runs (180 atoms): 3,702 to 5,894 s each on 4 vCPUs (AMD EPYC, Intel Xeon).", "r²SCAN relaxation, 128 runs (180 atoms): 91 to 1,520 s each on 16 vCPUs (AMD EPYC, Intel Xeon).", "HSE06 single point, 4 runs (180 atoms): 464 to 622 s each on 16 vCPUs (AMD EPYC)."]}